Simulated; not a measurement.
{"formula": "Ba2CaRuO6", "space_group": "Fm-3m", "property": "Bader charges", "method": {"name": "r²SCAN, with Bader's analysis of the density", "program": "our DFT code", "known_error": "In our tests on over 100 crystals, our DFT code's and VASP's mean charges of an element differed by 0.01 e in the median, and by about 0.3 e at most, in perchlorates, where our DFT code's match a calculation with all the electrons."}, "notes": ["A Bader charge is not an oxidation state: in a salt it's usually smaller, and in an alloy it also counts how the atoms share the space.", "Our own script averages the atoms' charges, and gives any maximum of the density on a bond between two like atoms of a non-metal or metalloid to those atoms.", "Electrons between the atoms, as in an electride, count as an atom's unless the density has a maximum there.", "The remaining notes are on the crystal's structure and ground state.", "Without a U, r²SCAN can turn an insulating oxide or halide with moments into a metal.", "r²SCAN can give a metal moments that are too large, or that the real one lacks, and can choose the wrong order."], "caution": "The crystal's structure or ground state is in some doubt; see the notes after the results.", "values": {"mean_charges_e": {"Ba": 1.6, "Ca": 1.55, "Ru": 2.27, "O": -1.17}, "mean_basin_volumes_Å3": {"Ba": 22.8, "Ca": 10.6, "Ru": 9.0, "O": 13.3}}, "structure": {"cell": {"a": 8.343}, "sites": [["Ba", "8c", 0.25, 0.25, 0.25], ["Ca", "4a", 0, 0, 0], ["Ru", "4b", 0.5, 0.5, 0.5], ["O", "24e", 0.2707, 0, 0]], "relaxed_in": "r²SCAN", "starting_structure": "a calculated one from the Open Quantum Materials Database"}, "ground_state": {"method": "r²SCAN", "program": "our DFT code", "energy_above_hull_meV_per_atom": 0, "magnetic_order": "ferromagnetic"}, "notes_on_the_results": {"notes": ["The remaining notes are on the crystal's structure and ground state.", "The Ru ions lie on a symmetry axis and, by a rough count from the net moment, may have their d level partly filled. Uniform strains that split it led to no clearly lower state, but no run started from a Jahn–Teller distortion that alternates from ion to ion. So r²SCAN could have missed a gap that needs such a distortion, or an order of the orbitals or charges.", "The ground state leaves out spin–orbit coupling, which is strong on Ru, and can change or remove the moments, and with them the order and any gap."]}, "run_times": {"this_property": ["Our DFT code, r²SCAN single point with Bader charges (10 atoms, 864 k-points, spin-polarised): 36 s on 4 vCPUs (AMD EPYC)."]}}